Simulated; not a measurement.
{"formula": "NiAu3As8", "space_group": "R-3", "property": "plasma frequency and Fermi velocity", "method": {"name": "r²SCAN", "program": "The DFT code and BoltzTraP2 26.3.1", "known_error": "In our tests on 28 metals, its plasma frequencies missed the measured ones by 13% in the median and were mostly too high, most of all in the magnets Fe and FeSn, at 1.7 and 2.6 times the measured."}, "notes": ["BoltzTraP2 interpolated the bands from 178 irreducible k-points. The sums over the Fermi surface are at 300 K, without spin–orbit coupling. The plasma frequency is Drude's, unscreened. All electrons are taken to have one mean free path λ, which isn't calculated. Correlations that make electrons heavier are left out."], "values": {"plasma_frequency_eV": 4.67, "rms_fermi_velocity_1e5_m_per_s": 6.29, "resistivity_times_mean_free_path_1e-16_ohm_m2": 14.7, "lowest_plasma_frequency_eV": 4.55, "highest_plasma_frequency_eV": 4.73, "resistivity_times_mean_free_path_along_best_axis_1e-16_ohm_m2": 14.4, "resistivity_times_mean_free_path_along_worst_axis_1e-16_ohm_m2": 15.3}, "structure": {"cell": {"a": 8.65, "c": 10.604}, "sites": [["Ni", "3a", 0, 0, 0], ["Au", "9e", 0.5, 0, 0], ["As", "6c", 0, 0, 0.386], ["As", "18f", 0.0154, 0.2443, 0.8777]], "relaxed_in": "r²SCAN", "starting_structure": "a calculated one, made by putting other elements into a structure from the Materials Project or the Crystallography Open Database and relaxing it with the learned potential PET-OMat"}, "ground_state": {"method": "r²SCAN", "program": "dft", "energy_above_hull_meV_per_atom": 38, "magnetic_order": "none"}, "notes_on_the_results": {"notes": ["The plasma frequency is 4.73 eV in the ab plane and 4.55 along c, with a root mean square of 4.67. On their own k-mesh, these sums have 0.40 states per eV and atom at the Fermi level.", "The resistivity times λ is 14.4 × 10⁻¹⁶ Ω m² in the ab plane and 15.3 along c, with a harmonic mean of 14.7."]}, "run_times": {"this_property": ["r²SCAN single point with band energies, 3 runs (12 atoms, 250 k-points): from 13 s (bands at 78 k-points) to 24 s (bands at 320 k-points) on 16 vCPUs (AMD EPYC), summing to 52 s.", "BoltzTraP2, band interpolation and Boltzmann transport, 2 runs (12 atoms, 4 bands): 4 s (78 irreducible k-points) and 4 s (178 irreducible k-points) on 4 vCPUs (AMD EPYC).", "Together these used 14 vCPU-minutes."]}}